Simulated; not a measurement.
{"formula": "CoSb2O6", "space_group": "P4_2/mnm", "property": "Raman spectrum", "method": {"name": "harmonic modes at Γ, from force constants by displacements in r²SCAN+U", "program": "The DFT code, with our own scripts for the modes and their symmetries", "known_error": "In our tests on 11 magnets with a gap, ten of them with a U, half of 62 measured Raman lines were met within 1.2%, and nine in ten within 3.8%."}, "notes": ["Only a few kinds of bond are examined in naming a mode's motion, so it may also stretch others.", "The magnetic order has less symmetry than the atoms, and the modes are averaged over its domains, so any splitting that it causes is left out.", "Scattering by magnons is left out.", "The values leave out spin–orbit coupling.", "The remaining notes are on the crystal's structure and ground state.", "In our tests on oxides, the gap in r²SCAN with a U missed measured ones by 0.5 eV on average, and was about as often too wide as too narrow.", "r²SCAN+U can choose the wrong magnetic order, or give one to a crystal that really has none."], "structure": {"cell": {"a": 4.671, "c": 9.327}, "sites": [["Co", "2a", 0, 0, 0], ["Sb", "4e", 0, 0, 0.3322], ["O", "4f", 0.3105, 0.3105, 0], ["O", "8j", 0.3011, 0.3011, 0.3266]], "relaxed_in": "r²SCAN+U (U = 2.3 eV on Co)", "starting_structure": "a measured one from the Crystallography Open Database"}, "values": {"lines_allowed_by_symmetry": 16, "strongest_line_cm-1": null, "strongest_line_percent_of_area": null, "strongest_line_efficiency_1e-9_per_cm_per_sr": null, "total_efficiency_1e-9_per_cm_per_sr": null, "lines": [{"frequency_cm-1": 108, "symmetry": "Eg", "kinetic_energy_and_motion": "Sb 87%"}, {"frequency_cm-1": 116, "symmetry": "B1g", "kinetic_energy_and_motion": "O 100%"}, {"frequency_cm-1": 230, "symmetry": "Eg", "kinetic_energy_and_motion": "Sb 52%, O 48%"}, {"frequency_cm-1": 250, "symmetry": "B2g", "kinetic_energy_and_motion": "Sb 80%, O 20%"}, {"frequency_cm-1": 279, "symmetry": "Eg", "kinetic_energy_and_motion": "O 50%, Sb 50%"}, {"frequency_cm-1": 310, "symmetry": "B1g", "kinetic_energy_and_motion": "O 100%"}, {"frequency_cm-1": 313, "symmetry": "A1g", "kinetic_energy_and_motion": "Sb 97%"}, {"frequency_cm-1": 450, "symmetry": "Eg", "kinetic_energy_and_motion": "O 96%; stretches Co–O and Sb–O"}, {"frequency_cm-1": 516, "symmetry": "A1g", "kinetic_energy_and_motion": "O 99%; stretches Co–O"}, {"frequency_cm-1": 547, "symmetry": "Eg", "kinetic_energy_and_motion": "O 98%; stretches Sb–O"}, {"frequency_cm-1": 592, "symmetry": "B2g", "kinetic_energy_and_motion": "O 88%; stretches Co–O"}, {"frequency_cm-1": 642, "symmetry": "Eg", "kinetic_energy_and_motion": "O 94%; stretches Sb–O"}, {"frequency_cm-1": 648, "symmetry": "A1g", "kinetic_energy_and_motion": "O 100%; stretches Sb–O"}, {"frequency_cm-1": 700, "symmetry": "B2g", "kinetic_energy_and_motion": "O 96%; stretches Sb–O and Co–O"}, {"frequency_cm-1": 710, "symmetry": "A1g", "kinetic_energy_and_motion": "O 98%; stretches Sb–O and Co–O"}, {"frequency_cm-1": 793, "symmetry": "B2g", "kinetic_energy_and_motion": "O 97%; stretches Sb–O"}], "optical_modes_by_where_symmetry_allows_them": {"Raman": "4A1g + 2B1g + 4B2g + 6Eg", "infrared": "4A2u + 8Eu", "neither Raman nor infrared": "A1u + 2A2g + 5B1u + B2u"}}, "ground_state": {"method": "r²SCAN+U", "program": "dft", "energy_above_hull_meV_per_atom": 0, "magnetic_order": "antiferromagnetic"}, "notes_on_the_results": {"notes": ["The lines' areas aren't calculated. The DFT code gives a magnet's only in a GGA, and in PBEsol without a U this one has no gap, or almost none.", "A separate calculation of its harmonic spectrum, by frozen waves, found no imaginary mode at its own wavevectors."]}, "run_times": {"this_property": ["r²SCAN+U finite-difference Γ-point phonons with their ground state (36 atoms, 72 k-points, spin-polarised): 93 min on 16 vCPUs (AMD EPYC).", "PBEsol single point (36 atoms, 24 k-points, spin-polarised): 41 s on 4 vCPUs (AMD EPYC).", "Together these used 25 vCPU-hours."]}}